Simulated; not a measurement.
{"formula": "Sc3RhIn3Ge2", "space_group": "P-62m", "property": "plasma frequency and Fermi velocity", "method": {"name": "r²SCAN", "program": "The DFT code and BoltzTraP2 26.3.1", "known_error": "In our tests on 28 metals, its plasma frequencies missed the measured ones by 13% in the median and were mostly too high, most of all in the magnets Fe and FeSn, at 1.7 and 2.6 times the measured."}, "notes": ["BoltzTraP2 interpolated the bands from 252 irreducible k-points. The sums over the Fermi surface are at 300 K, without spin–orbit coupling. The plasma frequency is Drude's, unscreened. All electrons are taken to have one mean free path λ, which isn't calculated. Correlations that make electrons heavier are left out."], "values": {"plasma_frequency_eV": 2.75, "rms_fermi_velocity_1e5_m_per_s": 4.32, "resistivity_times_mean_free_path_1e-16_ohm_m2": 28.9, "lowest_plasma_frequency_eV": 2.69, "highest_plasma_frequency_eV": 2.86, "resistivity_times_mean_free_path_along_best_axis_1e-16_ohm_m2": 23.8, "resistivity_times_mean_free_path_along_worst_axis_1e-16_ohm_m2": 32.4}, "structure": {"cell": {"a": 7.063, "c": 4.125}, "sites": [["Sc", "3f", 0.4051, 0, 0], ["Rh", "1a", 0, 0, 0], ["In", "3g", 0.7505, 0, 0.5], ["Ge", "2d", "1/3", "2/3", 0.5]], "relaxed_in": "r²SCAN", "starting_structure": "a calculated one from the Alexandria database"}, "ground_state": {"method": "r²SCAN", "program": "dft", "energy_above_hull_meV_per_atom": 35, "magnetic_order": "none"}, "notes_on_the_results": {"notes": ["The plasma frequency is 2.69 eV in the ab plane and 2.86 along c, with a root mean square of 2.75. On their own k-mesh, these sums have 0.31 states per eV and atom at the Fermi level.", "The resistivity times λ is 32.4 × 10⁻¹⁶ Ω m² in the ab plane and 23.8 along c, with a harmonic mean of 28.9."]}, "run_times": {"this_property": ["r²SCAN single point with band energies (9 atoms, 360 k-points, bands at 48 k-points): 25 s on 4 vCPUs (AMD EPYC).", "r²SCAN single point with band energies, 4 runs (9 atoms, 360 k-points): from 11 s (bands at 126 k-points) to 22 s (bands at 320 k-points) on 16 vCPUs, summing to 67 s.", "BoltzTraP2, band interpolation and Boltzmann transport, 3 runs (9 atoms, 6 bands): from 4 s (48 irreducible k-points) to 5 s (126 irreducible k-points) on 4 vCPUs (AMD EPYC), summing to 13 s.", "Together these used 20 vCPU-minutes."]}}